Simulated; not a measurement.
{"formula": "Tl2AcNpSe4", "space_group": "P2/m", "property": "Bader charges", "method": {"name": "r²SCAN+rVV10, with Bader's analysis of the density", "program": "our DFT code", "known_error": "In our tests on over 100 crystals, our DFT code's and VASP's mean charges of an element differed by 0.01 e in the median, and by about 0.3 e at most, in perchlorates, where our DFT code's match a calculation with all the electrons."}, "notes": ["A Bader charge is not an oxidation state: in a salt it's usually smaller, and in an alloy it also counts how the atoms share the space.", "Our own script averages the atoms' charges, and gives any maximum of the density on a bond between two like atoms of a non-metal or metalloid to those atoms.", "The values leave out spin–orbit coupling.", "The remaining notes are on the crystal's structure and ground state.", "A partly filled 5f shell has several states in r²SCAN, and a calculation can end in one that is up to 0.1 eV per atom above the lowest, with another gap and another ranking of the magnetic orders.", "The ground state's moments on neptunium are the spins alone, without the orbital moments that spin–orbit coupling brings. The real moments on neptunium, and their order, may be quite different, or they may vanish.", "r²SCAN puts the filled 5f levels of neptunium too high and the empty ones too low, so the real gap may be much wider than r²SCAN's.", "With spin–orbit coupling a gap in r²SCAN+rVV10 is usually too narrow, so it needn't be nearer the real one than the gap without.", "r²SCAN+rVV10 can choose the wrong magnetic order, or give one to a crystal that really has none."], "values": {"mean_charges_e": {"Tl": 0.55, "Ac": 1.97, "Np": 1.79, "Se": -1.22}, "mean_basin_volumes_Å3": {"Tl": 32.3, "Ac": 25.6, "Np": 22.8, "Se": 35.7}}, "structure": {"cell": {"a": 7.641, "b": 4.406, "c": 8.014, "beta": 108.48}, "sites": [["Tl", "1a", 0, 0, 0], ["Tl", "1e", 0.5, 0.5, 0], ["Ac", "1f", 0, 0.5, 0.5], ["Np", "1g", 0.5, 0, 0.5], ["Se", "2m", 0.2522, 0, 0.7186], ["Se", "2n", 0.2744, 0.5, 0.2877]], "relaxed_in": "r²SCAN+rVV10", "starting_structure": "a calculated one from the Alexandria database"}, "ground_state": {"method": "r²SCAN+rVV10", "program": "our DFT code", "energy_above_hull_meV_per_atom": 25, "magnetic_order": "antiferromagnetic"}, "run_times": {"this_property": ["Our DFT code, r²SCAN+rVV10 single point with Bader charges (16 atoms, 72 k-points, spin-polarised): 94 s on 16 vCPUs (Intel Xeon)."]}}